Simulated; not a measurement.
{"formula": "Tl3NdY2Se6", "space_group": "C2/m", "property": "band gap", "method": {"name": "HSE06, without phonons or spin–orbit coupling, but for the values that name the coupling", "program": "our DFT code", "known_error": "In our tests on six semiconductors with 4f electrons in the core, HSE06's gap was narrower than the measured one, mostly an edge of absorption, by 0.35 eV on average and by up to 0.6."}, "notes": ["Real 4f levels can lie within the gap, and absorb light below it.", "Coordinates of k are in the reciprocal axes of the conventional cell.", "The remaining notes are on the crystal's structure and ground state.", "Nd is calculated as trivalent, with its 4f electrons held in the core, so their moment and levels are left out. Its PAW file is pslibrary's, regenerated with an added f projector that was set by agreement with VASP.", "The ground state's values with spin–orbit coupling are our DFT code's without it, plus the changes that VASP finds in r²SCAN, since our DFT code can't add it with our PAW files that hold 4f electrons in the core."], "values": {"band_gap_eV": 1.73, "gap_type": "indirect", "valence_top_at": "zone-boundary point k = (0, 0, 0.5)", "conduction_bottom_at": "zone-boundary point k = (0.5, 0.5, −0.5)", "least_direct_gap_eV": 2.21, "least_direct_gap_at": "zone-boundary point k = (0, 0, 0.5)", "band_gap_with_spin_orbit_eV": 1.7, "least_direct_gap_with_spin_orbit_eV": 2.04}, "structure": {"cell": {"a": 7.254, "b": 12.56, "c": 8.053, "beta": 107.47}, "sites": [["Tl", "2a", 0, 0, 0], ["Tl", "4g", 0, 0.3355, 0], ["Nd", "2d", 0, 0.5, 0.5], ["Y", "4h", 0, 0.1669, 0.5], ["Se", "4i", 0.2273, 0, 0.7071], ["Se", "8j", 0.2405, 0.3292, 0.7094]], "relaxed_in": "r²SCAN+rVV10", "starting_structure": "a calculated one from the Alexandria database"}, "ground_state": {"method": "r²SCAN+rVV10", "program": "our DFT code", "energy_above_hull_meV_per_atom": 2, "band_gap_eV": 1.41, "band_gap_with_spin_orbit_eV": 1.38, "magnetic_order_without_4f_moments": "none"}, "notes_on_the_results": {"notes": ["The gap with spin–orbit coupling is HSE06's, less the 0.03 eV that the coupling takes from the gap in VASP's r²SCAN on this structure. That is only an estimate. The least direct gap with it is estimated in the same way. The coupling can't be added in our DFT code, since our PAW files with 4f electrons in the core are only scalar-relativistic."]}, "run_times": {"this_property": ["Our DFT code, HSE06 single point with band energies (12 atoms, 45 k-points, bands at 7 k-points): 4.9 min on 16 vCPUs (Intel Xeon)."]}}